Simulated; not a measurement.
{"formula": "La2Rh5GaB2", "space_group": "P4/mbm", "property": "plasma frequency and Fermi velocity", "method": {"name": "r²SCAN", "program": "The DFT code and BoltzTraP2 26.3.1", "known_error": "In our tests on 28 metals, its plasma frequencies missed the measured ones by 13% in the median and were mostly too high, most of all in the magnets Fe and FeSn, at 1.7 and 2.6 times the measured."}, "notes": ["BoltzTraP2 interpolated the bands from 84 irreducible k-points. The sums over the Fermi surface are at 300 K, without spin–orbit coupling. The plasma frequency is Drude's, unscreened. All electrons are taken to have one mean free path λ, which isn't calculated. Correlations that make electrons heavier are left out."], "structure": {"cell": {"a": 9.701, "c": 3.233}, "sites": [["La", "4g", 0.1776, 0.6776, 0], ["Rh", "2c", 0, 0.5, 0.5], ["Rh", "8j", 0.0693, 0.2246, 0.5], ["Ga", "2a", 0, 0, 0], ["B", "4g", 0.3799, 0.8799, 0]], "relaxed_in": "r²SCAN", "starting_structure": "a calculated one from the Alexandria database"}, "values": {"plasma_frequency_eV": 4.02, "rms_fermi_velocity_1e5_m_per_s": 5.18, "resistivity_times_mean_free_path_1e-16_ohm_m2": 16.7, "lowest_plasma_frequency_eV": 3.66, "highest_plasma_frequency_eV": 4.66, "resistivity_times_mean_free_path_along_best_axis_1e-16_ohm_m2": 10.7, "resistivity_times_mean_free_path_along_worst_axis_1e-16_ohm_m2": 23.1}, "ground_state": {"method": "r²SCAN", "program": "dft", "energy_above_hull_meV_per_atom": 101, "magnetic_order": "none"}, "notes_on_the_results": {"notes": ["The plasma frequency is 3.66 eV in the ab plane and 4.66 along c, with a root mean square of 4.02. On their own k-mesh, these sums have 0.35 states per eV and atom at the Fermi level.", "The resistivity times λ is 23.1 × 10⁻¹⁶ Ω m² in the ab plane and 10.7 along c, with a harmonic mean of 16.7."]}, "run_times": {"this_property": ["r²SCAN single point with band energies, 3 runs (20 atoms, 144 k-points): from 13 s (bands at 40 k-points) to 84 s (bands at 320 k-points) on 16 vCPUs (Intel Xeon), summing to 2.1 min.", "BoltzTraP2, band interpolation and Boltzmann transport, 2 runs (20 atoms, 11 bands): 5 s (40 irreducible k-points) and 7 s (84 irreducible k-points) on 4 vCPUs (AMD EPYC).", "Together these used 34 vCPU-minutes."]}}